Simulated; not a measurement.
{"fragment": "CCHCHCHCO", "formula": "C5H3O", "covered_by": "O*, 8 in the cell, or 7.9 a nm²", "face": "Rh(111)", "about": "Part of a network of reactions for the thermal atomic layer deposition of Rh on itself. The slab was cut from the crystal at rev-vdW-DF2's lattice (a = 3.811 Å), and is 6.6 Å thick, with its lowest 50% of atoms held. In rev-vdW-DF2's tests of this slab with Cl, CO and an adatom, a finer k-mesh than the energies' moved an energy of adsorption by up to 0.01 eV (0.6%), a wider cell (where the site was the same) by 0.04 eV (2.1%), and more held layers by 0.06 eV (3.0%), where the percentages are of those energies' mean size. The clean slab has no moment in rev-vdW-DF2, but r²SCAN+rVV10 has a magnetic state that is 3 meV an atom lower, which isn't used.", "method": "Plane-wave PAW DFT in our DFT code. rev-vdW-DF2 made the structures and vibrations, from starts that learned potentials proposed, and r²SCAN+rVV10, optB88-vdW and RPBE are single points on those structures. optB88-vdW is close kin to rev-vdW-DF2, so their agreement shows little. RPBE has no dispersion, so it binds large fragments too weakly, to the slab and to each other. A star marks what is adsorbed. Energies are electronic, with no zero-point energy unless they say so. PET-MAD ran with D3 dispersion. The slab is Rh64, with its lowest 32 atoms held, in a cell of 1.01 nm² by 22.5 Å, with a dipole correction. Its k-mesh is 2×2 shifted for structures and 3×3 shifted for energies, which are extrapolated from a Gaussian smearing of 0.2 eV. Each energy had a search for lower electronic states. rev-vdW-DF2's also tested for a magnet, and the other methods have spin only where it found one. In a bond or a structure the slab's atoms are marked (s) and the layer's (l), and z is from the slab's highest atom under the layer alone. Atoms count as bonded within 1.22 times the sum of their covalent radii plus 0.1 Å, and hollows of different stacking aren't told apart. Wavenumbers are with the slab held still, so by the reduced mass the stretch of a bond to one of its atoms is too low, by up to about half where that atom is much the lighter. The layer is held still too, so the stretch of a heavy atom's bond to one of its light atoms can be several times too low. The layer's copies are spectators, and whatever the equation names is added to them. Every structure has that same count, which stay whole on the slab but are arranged anew, and its energy is taken against the layer alone, as its own search arranged it, which needn't be the lowest way. What is added can squeeze the spectators into the rest of a small cell, which can cost more than on a wide face at this coverage. Only a metal atom that is added, bare or in a complex, may bond to spectators, and not if one of its ligands is their like. Any other bond to one counts as another species, and so as another step. Whether such a layer would form, or last at a process's temperature, isn't tested here.", "the_layer_alone_in_rev-vdW-DF2": {"copies_by_their_bonds": {"O to 3 Rh": 8}}, "known_errors": ["Against 9 binding energies of H, O and small molecules on Ru, Rh and Ir, derived from measurements, the mean absolute error was 0.33 eV (29% of the mean size) in rev-vdW-DF2, 0.49 (43%) in r²SCAN+rVV10, 0.33 (29%) in optB88-vdW and 0.29 (25%) in RPBE. In rev-vdW-DF2, all of them were too strong. RPBE's error is mostly that of NH₃ and two alkanes, which it binds too weakly or not at all. In rev-vdW-DF2, 7 differences between them of over 0.2 eV (0.61 on average) were 25% off, and 100% had the right sign. So rev-vdW-DF2 missed our pass mark (0.2 eV and 25%, with differences under 50% off and 85% right in sign). Trends between faces are barely tested. No measured case had a halogen, a precursor or a large ligand, or was on Mo or a compound.", "That check is of clean faces. Among spectators only two values were checked, water's binding among O on Ru and CO's barrier to burning among O on Rh (with 0.44 of a layer, against the measured 0.5), and the mean absolute error was 0.18 eV (20% of the mean size) in rev-vdW-DF2, 0.33 (37%) in r²SCAN+rVV10, 0.18 (21%) in optB88-vdW and 0.27 (30%) in RPBE. These are too few for a pass.", "A lower arrangement may exist. A fragment that is no step's reactant has seldom had such a start.", "Of 161 random states and tops on covered faces, a search twice as long from another seed found one lower by over 0.1 eV for 29 (18%), by 1.12 eV at most, and only a higher one for 25. It found one for 1 of the 2 that had none.", "In 14 random cases with no spin in the narrower cells, VASP's r²SCAN+rVV10 gave the saddles' heights over their two ends within 0.008 eV of this program's on average (1.0% of their mean size), and 0.04 eV at worst."], "search": "The learned potential PET-MAD relaxed 56 starts, and then 32 changes to the lowest. Some were set aside, as it broke up (5 starts); it bonded to a spectator (3 starts). Another learned potential relaxed the lowest again. DFT relaxed 5 of the proposed structures.", "reaction": "5 CH4(g) + H2O(g) → CCHCHCHCO* + 9.5 H2(g)", "its_energy_eV": {"covered": {"rev-vdW-DF2": 6.96, "r²SCAN+rVV10": 7.45, "optB88-vdW": 7.03, "RPBE": 9.25, "range": "2.29 eV, 30% of their mean size (0.49 eV without RPBE)", "signs": "agree"}, "clean": {"rev-vdW-DF2": 5.01, "r²SCAN+rVV10": 5.46, "optB88-vdW": 5.11, "RPBE": 7.17}}, "rise_from_the_clean_face_eV": {"rev-vdW-DF2": 1.95, "r²SCAN+rVV10": 1.99, "optB88-vdW": 1.92, "RPBE": 2.09, "range": "0.17 eV, 9% of their mean size (0.07 eV without RPBE)", "signs": "agree"}, "in_rev-vdW-DF2": {"bonded": "C to 3 Rh; C to 1 Rh (×4)", "bonded_on_the_clean_face": "C to 3 Rh (×2); C to 1 Rh (×3); O to 1 Rh", "bonds_to_the_slab_Å": {"C1–Rh(s)": [1.94, 1.97, 2.03], "C2–Rh(s)": [2.2], "C4–Rh(s)": [2.2], "C6–Rh(s)": [2.22], "C8–Rh(s)": [2.01]}, "own_bonds_Å": {"C1–C2": 1.41, "C2–H3": 1.1, "C2–C4": 1.48, "C4–H5": 1.09, "C4–C6": 1.41, "C6–H7": 1.09, "C6–C8": 1.49, "C8–O9": 1.2}, "bader_charge_e": -0.24, "bader_charges_e": {"C1": -0.29, "C2": -0.05, "H3": 0.1, "C4": -0.04, "H5": 0.11, "C6": -0.08, "H7": 0.12, "C8": 0.91, "O9": -1.02}, "work_function_eV": {"the_layer_alone": 6.42, "with_it": 5.81}, "wavenumbers_cm-1": "76 139 227 249 287 337 386 448 468 539 580 605 690 765 813 873 915 993 1133 1151 1287 1330 1395 1726 3026 3040 3052", "to_the_nearest_spectators_Å": ["H7–O(l) 2.36", "H5–O(l) 2.36", "C8–O(l) 3.07"], "structure_Å": "C1 0.00 0.00 1.15; C2 -1.11 -0.21 1.99; H3 -1.19 -1.07 2.67; C4 -2.00 0.97 2.15; H5 -1.55 1.88 2.56; C6 -3.40 0.86 2.13; H7 -4.03 1.63 2.58; C8 -4.04 -0.47 1.94; O9 -4.56 -1.17 2.77; Rh(s) -1.37 -0.80 -0.11; Rh(s) 1.35 -0.79 0.00; Rh(s) 0.06 1.53 -0.09; Rh(s) -2.68 1.47 0.12; Rh(s) -4.01 -0.81 -0.04; O(l) -5.33 3.04 1.21; O(l) 0.07 3.00 1.25; O(l) -6.73 0.79 1.19"}, "run_times": ["a search for a fragment's layers with the learned potential PET-MAD (84 atoms): 712 s on 16 vCPUs (AMD EPYC).", "anneals by molecular dynamics, and relaxations with a learned potential, and not DFT (72 atoms): 113 s on one shared H100.", "relaxations with a learned potential, and not DFT, 2 runs (72 to 81 atoms): 1 to 2 s each on one shared H100.", "rev-vdW-DF2 relaxation of a slab in our DFT code, 10 runs (72 to 81 atoms): 29 to 402 s each on 16 vCPUs (AMD EPYC, Intel Xeon).", "rev-vdW-DF2 single point on a slab in our DFT code, with a search for lower electronic states, 3 runs (72 to 81 atoms): 22 to 464 s each on 16 vCPUs (AMD EPYC, Intel Xeon).", "a search for a fragment's poses with the learned potential PET-MAD (73 atoms): 494 s on 16 vCPUs (AMD EPYC).", "a search for a fragment's poses among spectators with the learned potential PET-MAD (81 atoms): 208 s on 16 vCPUs (AMD EPYC).", "r²SCAN+rVV10 single point on a slab in our DFT code, with a search for lower electronic states, 2 runs (72 to 81 atoms): 107 to 171 s each on 16 vCPUs (AMD EPYC).", "optB88-vdW single point on a slab in our DFT code, with a search for lower electronic states, 2 runs (72 to 81 atoms): 33 to 89 s each on 16 vCPUs (AMD EPYC, Intel Xeon).", "RPBE single point on a slab in our DFT code, with a search for lower electronic states, 2 runs (72 to 81 atoms): 30 to 44 s each on 16 vCPUs (AMD EPYC).", "rev-vdW-DF2 force constants of an adsorbate by finite differences in our DFT code, 2 runs (81 atoms): 360 to 416 s each on 16 vCPUs (AMD EPYC)."]}